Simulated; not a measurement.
{"formula": "Ca2Zn2Bi3", "space_group": "C2/m", "property": "surface energy and work function", "of": {"face": "(0 1 0)", "termination": "Ca2Zn2Bi3, with Ca2Zn2Bi3 at 2.30 Å beneath it as cut"}, "method": {"name": "r²SCAN+rVV10 on a slab", "program": "dft", "known_error": "In our r²SCAN tests, work functions were 0.2 eV too low on average and up to 0.7 (37 faces of 16 crystals), and five elements' mean surface energies within 21% of measurement; compounds' are untested."}, "notes": ["The surface stress is rough: in our test on one face of a metal, it went from 0.8 to 1.9 N/m with the mesh and the thickness.", "The slab is bare and stoichiometric. A learned potential (PET-OMat) chose its cut and starting positions, from which r²SCAN+rVV10 relaxed it, with its middle held. A reconstruction may have been missed, and no other thickness was tried.", "The values leave out spin–orbit coupling."], "caution": "Some of these results are doubtful; see the notes after them.", "values": {"surface_energy_J_per_m2": 0.7, "work_function_eV": null, "tensile_surface_stress_averaged_over_directions_N_per_m": 0.5, "outer_atoms_move_out_from_slab_middle_A": {"Bi": 0.22, "Ca": {"least": -0.36, "greatest": -0.04}, "Zn": {"least": -0.54, "greatest": -0.04}}}, "structure": {"cell": {"a": 16.794, "b": 4.592, "c": 12.43, "beta": 126.14}, "sites": [["Ca", "4i", 0.0863, 0, 0.4315], ["Ca", "4i", 0.2418, 0, 0.8404], ["Zn", "4i", 0.0946, 0, 0.1658], ["Zn", "4i", 0.4602, 0, 0.192], ["Bi", "4i", 0.1167, 0, 0.9627], ["Bi", "4i", 0.3337, 0, 0.6745], ["Bi", "4i", 0.4033, 0, 0.364]], "relaxed_in": "r²SCAN+rVV10", "starting_structure": "a calculated one from the Alexandria database", "slab": {"atoms": 70, "thickness_A": 11.5, "surface_cell": {"a": 12.43, "b": 13.8, "gamma": 79.5}}}, "ground_state": {"method": "r²SCAN+rVV10", "program": "dft", "energy_above_hull_meV_per_atom": 40, "magnetic_order": "none"}, "notes_on_the_results": {"notes": ["The crystal has next to no gap, but the slab has one of 0.24 eV, and its Fermi level is taken at the middle of that. So its levels are unreliable, and aren't given as values.", "The cut breaks 11.9 Ca–Bi (3.17 to 3.52 Å), 4.7 Ca–Zn (3.34 to 3.62 Å) and 4.7 Zn–Bi (2.78 to 2.80 Å) bonds per nm², for the two new faces together.", "The remaining notes are on the crystal's structure and ground state.", "The ground state's bands, in r²SCAN+rVV10, touch or overlap only slightly, and that functional can close a real gap.", "Spin–orbit coupling takes the ground state's density of states at the Fermi level from 0.02 to 0.06 per eV per atom."]}, "run_times": {"this_property": ["The learned potential PET-OMat, first guess at the structure, which DFT may not use (14 atoms): 9 s on 4 vCPUs (AMD EPYC).", "The learned potential PET-OMat, screening and relaxations of candidate slabs, 3 runs (at most 112 atoms): from 45 s (1 face) to 6.5 min (16 faces) on 16 vCPUs (AMD EPYC), summing to 8.2 min.", "r²SCAN+rVV10 relaxation in a fixed cell, 4 runs (cell with vacuum): from 4.4 min (28 atoms, 24 k-points, 4 steps) to 31 min (70 atoms, 9 k-points, 7 steps) on 16 vCPUs, summing to 51 min.", "r²SCAN+rVV10 single point, 7 runs: from 43 s (14 atoms, 528 k-points) to 14 min (70 atoms, 20 k-points, cell with vacuum) on 16 vCPUs, summing to 26 min.", "r²SCAN+rVV10 single point with band energies (70 atoms, 20 k-points, bands at 14 k-points, cell with vacuum): 24 min on 16 vCPUs (Intel Xeon).", "Together these used 29 vCPU-hours.", "These runs were for 4 cuts of its faces together."]}}